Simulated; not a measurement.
{"formula": "FeCo3", "space_group": "P4/mmm", "property": "phonon-limited electrical resistivity", "method": {"name": "An attempt at harmonic phonons and their coupling to each spin's electrons by linear response in PBEsol, without spin–orbit coupling", "program": "dft", "known_error": "It leaves out magnons and disorder of the spins, and in our tests it gave 0.24 to 0.79 times the measured resistivities of seven magnets that are ordered at 300 K, and Fe's current a polarisation of 21%, against 77% measured in a film (arXiv:2412.20531)."}, "notes": ["It's in PBEsol since we don't run r²SCAN's linear response on magnets.", "The remaining notes are on the crystal's structure and ground state.", "r²SCAN puts the magnetic metals Cr, Fe and Co too low in energy beside many of their compounds, so one that has been made can seem unstable, most of all where that element is among its competing phases.", "r²SCAN can give a metal moments that are too large, or that the real one lacks, and can choose the wrong order."], "values": {"resistivity_300K_microohm_cm": null}, "structure": {"cell": {"a": 2.817, "c": 11.271}, "sites": [["Fe", "2g", 0, 0, 0.1269], ["Co", "1c", 0.5, 0.5, 0], ["Co", "1d", 0.5, 0.5, 0.5], ["Co", "2g", 0, 0, 0.3781], ["Co", "2h", 0.5, 0.5, 0.2515]], "relaxed_in": "r²SCAN", "starting_structure": "a calculated one from the Alexandria database"}, "ground_state": {"method": "r²SCAN", "program": "dft", "energy_above_hull_meV_per_atom": 1, "magnetic_order": "ferromagnetic"}, "notes_on_the_results": {"notes": ["No value is given. In PBEsol it has an imaginary harmonic phonon, of 6.1i meV at q = (0.25, 0, 0) in the reciprocal axes of the cell that is given. In this magnetic order the crystal may distort, or be held by its atoms' own motion, or the functional may be wrong. In that phonon, Co has 93% of the atoms' mean square displacement. That displacement is 55% in the plane of a and b and 45% along c. Of the mean square motion between Co and its nearest neighbours (Fe and Co), 3% is along the bonds and the rest across them. The run stops at the first phonon past about 2.5i meV, so any that it hadn't reached may be more strongly imaginary. For the linear response, the crystal was first relaxed again in PBEsol, where its volume is 3.6% smaller. The moments within its atoms' spheres are 12% below the ground state's, and its net moment is 7.80 μB per formula unit, against the ground state's 8.56."]}, "run_times": {"this_property": ["PBEsol single point, 2 runs (8 atoms, spin-polarised): 9 s (98 k-points) and 34 s (972 k-points) on 4 vCPUs (Intel Xeon).", "PBEsol relaxation (8 atoms, 400 k-points, spin-polarised, 6 steps): 40 s on 4 vCPUs (Intel Xeon).", "PBEsol DFPT electron–phonon coupling with its ground state and Boltzmann resistivity, stopped early after an imaginary phonon (8 atoms, 432 k-points, 16-point q-mesh, spin-polarised): 8.2 min on 60 vCPUs (Intel Xeon).", "Together these used 8.3 vCPU-hours."]}}